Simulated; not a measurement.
{"formula": "YbCuSi", "space_group": "P6_3/mmc", "property": "optical response and colour of a metal", "method": {"name": "r²SCAN", "program": "dft", "known_error": "In our tests on 21 metals, its reflectance near 633 nm missed the measured one by 4 percentage points in the median, but by 19 to 28 in copper, TiN and AuAl₂, and in an earlier test by 38 in VN."}, "notes": ["The spectrum is that of independent particles, without local fields or spin–orbit coupling. The free electrons' damping isn't calculated, but taken as 0.1 eV. The transitions between bands are smeared by 0.1 eV, and their lifetimes, which would smooth peaks and dips, are left out.", "A reflectance is a flat surface's at normal incidence, and the colour is that of its mirror reflection in daylight. They and ε are means over polarisations. The film is free-standing and has that mean ε, and the sunlight is AM1.5G. The sphere is far smaller than the wavelength, and a value for a range is a mean over photon energy.", "r²SCAN puts the filled d bands of Cu too high, so any transitions from them begin too low, in a true metal by some tenths of an eV. These are the figures of the magnetic order that is given, and can change much with that order. The plasma energy and colour can be far off if the moments are false. Correlation, which makes the electrons of a narrow f band heavier, is left out, so the real plasma energies are probably lower. r²SCAN misplaces the f levels of Yb, so the transitions from or to them are unreliable.", "The lowest plasmon is taken as the first energy at which ε₁ rises through zero with an ε₂ under 2, or under 5 if that zero is sharp. The strongest peak of energy loss can lie far higher.", "The remaining notes are on the crystal's structure and ground state.", "r²SCAN binds trivalent Yb too weakly, by about 0.6 eV for each Yb atom beyond its usual error, and divalent YbCl₂ by 0.4, in our tests against measurement. It also puts Yb's filled 4f levels too high, which narrows the gap of a compound of divalent Yb or closes it."], "caution": "The crystal's structure or ground state is in some doubt; see the notes after the results.", "structure": {"cell": {"a": 4.059, "c": 7.824}, "sites": [["Yb", "2a", 0, 0, 0], ["Cu", "2c", "1/3", "2/3", 0.25], ["Si", "2d", "1/3", "2/3", 0.75]], "relaxed_in": "r²SCAN", "starting_structure": "a measured one from the Crystallography Open Database"}, "values": {"unscreened_plasma_energy_of_free_electrons_eV": 3.42, "least_unscreened_plasma_energy_over_polarisations_eV": 1.04, "polarisation_of_plasmon_and_onset": "across c", "lowest_plasmon_eV": 3.14, "interband_onset_eV": null, "width_of_clear_window_above_plasmon_eV": 0.0, "reflectance_percent": {"450 nm": 58, "550 nm": 67, "633 nm": 72, "650 nm": 73}, "permittivity_at_633_nm": {"ε1": -13, "ε2": 12}, "interband_ε2": {"0.5 eV": 35, "0.75 eV": 30, "1 eV": 49, "1.25 eV": 45, "1.5 eV": 32, "2 eV": 11, "3 eV": 2.4, "5 eV": 8.6}, "plasmonic_quality_−ε1/ε2_at_633_nm": 1.1, "colour_CIELAB": {"L*": 86, "a*": -1, "b*": 9, "C*": 10}, "sunlight_absorbed_by_an_opaque_piece_percent": 35, "daylight_through_a_10_nm_film_percent": 39, "width_of_hyperbolic_range_eV": 0.0, "absorption_of_a_small_sphere_in_water_um2_per_um3": {"400 to 700 nm": 40, "700 to 1350 nm": 3.7}, "mean_interband_ε2_from_800_to_2500_nm": 40}, "ground_state": {"method": "r²SCAN", "program": "dft", "energy_above_hull_meV_per_atom": 0, "magnetic_order": "antiferromagnetic", "kind_of_order_is_decided_in_this_method": false}, "notes_on_the_results": {"notes": ["The free electrons' plasma energy is 3.42 eV (4.1 across c and 1.0 along c). The plasmon is given for light polarised across c, where the crystal conducts best. That polarisation's ε₁ first rises through zero at 0.83 eV, but with an ε₂ of 27 that is too damped to count as a plasmon. The lowest zero that is sharp, or has little loss, is the plasmon at 3.14 eV. By axis, the lowest plasmons are: 3.14 eV (a zero at 0.83 eV is too damped) across c and none under 8 eV (a zero at 0.26 eV is too damped) along c.", "Up to 8 eV, the mean ε₂ of the transitions between bands has local peaks of 52 at 1.1 eV and 9.6 at 4.8 eV. For light polarised across c, the ε₂ of the transitions between bands is already over 1 at 0.3 eV, the lowest energy that is looked at, so no onset is given. It is over 1 at the plasmon, so no clear window, in which it would stay under 1, opens there.", "At 633 nm, depending on the polarisation, it reflects 75% across c and 68% along c, a contrast of 7 points.", "Between 0.5 and 5 eV, a small sphere of it in water absorbs with its most prominent peak at 2.86 eV, where its cross-section for each volume is 100 μm² per μm³ and ε is −3.2 + 2.4i for the polarisation that absorbs most. The sphere's plasmon needs ε₁ near −3.5 and a small ε₂.", "From 4.92 eV to 5.75 eV, ε₁ is negative for one polarisation and positive for another, and that is the widest of several such stretches. But to count as hyperbolic it has to be larger in size than ε₂ in both, and no such range is 0.05 eV wide. Within that stretch it comes nearest at 5.33 eV, where ε is −1.5 + 8.6i across c and 1.1 + 6.9i along c.", "The remaining notes are on the crystal's structure and ground state.", "Its volume ends 6% larger and its cell's c ends 9% longer than in the measured structure from which it began, which is beyond the usual error.", "Learned potentials relaxed some other structures of this formula and put them higher, and DFT didn't calculate them, so one may still be lower.", "The magnetic order is undecided, since the lowest states are too close to rank with confidence. DFT often gives a metal weak moments that the real one lacks, so this one's may not be real.", "Spin–orbit coupling takes the ground state's density of states at the Fermi level from 1.56 to 2.17 per eV per atom. So large a change may come from a sharp peak, and is then unreliable.", "Spin–orbit coupling takes the ground state's largest spin moment from 0.41 to 0.26 μB."]}, "run_times": {"this_property": ["r²SCAN single point with independent-particle optics (12 atoms, 576 k-points, 86 empty bands, spin-polarised): 93 min on 16 vCPUs (AMD EPYC)."]}}